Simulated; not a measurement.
{"formula": "CsTlHgCl4", "space_group": "P2_1/m", "property": "band gap", "method": {"name": "HSE06, without phonons or spin–orbit coupling, but for the values that name the coupling", "program": "dft", "known_error": "In our tests on 150 semiconductors to which it gave 1 to 4 eV, HSE06 missed the measured gap by 0.3 eV on average, and was up to about 1 eV too narrow in ionic ones."}, "notes": ["HSE06's band edges were sought on its k-mesh, at points where the ground state's bands lie at or near their edges, and where its own levels pointed to a narrower gap. So a place that symmetry doesn't fix is usually taken from those bands, and is only rough.", "The change that spin–orbit coupling makes to the gap is from HSE06 made self-consistent with it.", "In our tests on five halides of Tl or Pb, HSE06's gap with the coupling was 0.4 to 1.0 eV narrower than the measured one.", "Coordinates of k are in the reciprocal axes of the conventional cell."], "caution": "The crystal's structure or ground state is in some doubt; see the notes after the results.", "values": {"band_gap_eV": 3.86, "gap_type": "indirect", "valence_top_at": "near k = (0.5, 0.24, −0.01)", "conduction_bottom_at": "Γ", "least_direct_gap_eV": 3.97, "least_direct_gap_at": "zone-boundary point k = (0.5, 0, 0)", "band_gap_with_spin_orbit_eV": 3.86, "least_direct_gap_with_spin_orbit_eV": 3.92}, "structure": {"cell": {"a": 6.262, "b": 7.294, "c": 10.547, "beta": 115.77}, "sites": [["Cs", "2e", 0.1872, 0.25, 0.4198], ["Tl", "2e", 0.35, 0.25, 0.9926], ["Hg", "2e", 0.724, 0.25, 0.8027], ["Cl", "2e", 0.8364, 0.25, 0.6105], ["Cl", "2e", 0.9023, 0.25, 0.0625], ["Cl", "4f", 0.5757, 0.0145, 0.2558]], "relaxed_in": "r²SCAN+rVV10", "starting_structure": "a calculated one from the Alexandria database"}, "ground_state": {"method": "r²SCAN+rVV10", "program": "dft", "energy_above_hull_meV_per_atom": 36, "band_gap_eV": 3.11, "band_gap_with_spin_orbit_eV": 3.11, "magnetic_order": "none"}, "notes_on_the_results": {"notes": ["The remaining notes are on the crystal's structure and ground state.", "The crystal's relaxation moved far from the starting structure."]}, "run_times": {"this_property": ["HSE06 single point with band energies, 2 runs (14 atoms, 12 k-points): 19 s (bands at 7 k-points) and 22 s (bands at 2 k-points) on 16 vCPUs (Intel Xeon).", "HSE06+SOC single point with band energies (14 atoms, 12 k-points, bands at 2 k-points): 1.7 min on 32 vCPUs (Intel Xeon).", "Together these used 65 vCPU-minutes."]}}